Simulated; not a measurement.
{"material": "amorphous SiO₂/largely crystalline HfO₂ with an oxide layer of 50% Gd and 50% Ti", "family": "dipole layers between amorphous silica and largely crystalline hafnia", "design": {"dopant": "Gd", "codopant": "Ti", "share": 50}, "added_cations_1e14_per_cm2": {"Gd": 3.63, "Ti": 3.63}, "method": "Learned potentials made this structure. NEP89 quenched the two films, and PET-MAD relaxed them, and then, with every mass set to 25 u, melted the middle of the stack at 5000 K, held it at 3200 K for 4.5 ps, cooled it to 1400 K in 9 ps and then to 100 K, and relaxed it. r²SCAN in VASP at 420 eV (PAW, Γ point, dipole correction) then relaxed it for up to 12 steps, towards 0.12 eV/Å. Atoms tagged 0 stayed where the potentials put them, and those tagged 2 moved as one body. A threshold shift is the vacuum step of a blank, which is the same stack with a layer of HfO₂, less this stack's. The learned potential is poor for open 4f shells, so it melted Y in place of Gd, and only the DFT relaxation tells the two apart. There Gd is trivalent, with its 4f electrons held in the core, so their levels are left out of the gap. Our DFT code has no PAW file of Eu, Gd or Yb with 4f in the core, so VASP calculated these cells. The undoped ones are our DFT code's.", "check_against_measurements": "This method missed its check: for six elements, differences between mean shifts were 0.32 V off, where 0.25 was allowed and predicting no change gives 0.44. That supports a large change's direction, and not its size. The other quantities are unchecked. Measured with Gd alone, in other stacks: about −0.35 V from a cap of unknown dose, though +0.11 V without the gate's silicon overlayer (Caraveo-Frescas et al., Applied Physics Letters, 2012). Measured with Ti alone, in other stacks: about +0.25 V for 1 nm of its oxide (Maeng et al., Applied Physics Letters 96, 082905, 2010).", "limits": "There is no silicon channel, gate metal or fixed charge, and the layer was put at the interface by hand. The potentials have no explicit long-range electrostatics. PET-MAD's energies favour large dipoles more than r²SCAN's do, so it probably exaggerates differences between layers. The slab's free faces can set its gap. The melt's height is fixed by an assumed volume for each oxide, which the added thickness mostly repeats.", "note": "This is one small glass. Its step scatters from glass to glass by 0.6 to 1.2 V, depending on the layer, so only the mean of many is a prediction. A state's shares are of its weight inside VASP's PAW spheres, and another division would give other shares.", "zero_of_the_shifts": "The blank only adds HfO₂ to HfO₂, which should shift nothing, yet its vacuum step lies 0.26 ± 0.05 V from that of the stack with no layer, for an unknown cause. So the zero of these shifts is unsure by about that much, and those from the blank were mostly more negative than the measured ones.", "threshold_shift_of_all_cells_V": {"mean": -0.309, "standard_error": 0.072, "cells": 126, "mean_from_the_stack_with_no_layer": -0.04}, "r2SCAN": {"vacuum_step_hafnia_less_silica_eV": -1.118, "slab_gap_eV": 3.254, "highest_filled_state_shares": {"O": 0.95, "Si": 0.0, "Hf": 0.01, "Gd": 0.02, "Ti": 0.02}, "lowest_empty_state_shares": {"O": 0.1, "Si": 0.0, "Hf": 0.06, "Gd": 0.01, "Ti": 0.83}, "threshold_shift_V": 0.234, "largest_force_left_eV_per_angstrom": 0.572, "dopants": {"Gd": {"effective_coordination_number": 5.54, "oxygen_bond_angstrom": 2.304, "share_of_its_oxygens_on_Si": 0.16, "share_of_its_oxygens_on_Hf": 0.47}, "Ti": {"effective_coordination_number": 3.98, "oxygen_bond_angstrom": 1.867, "share_of_its_oxygens_on_Si": 0.06, "share_of_its_oxygens_on_Hf": 0.56}}, "Si_O_Si_bridges": 48, "oxygens_on_one_Si": 1, "O_O_bonds": 0}, "structure_from_the_learned_potentials": {"cell_angstrom": [10.5, 10.5, 29.0], "elements": "O Si O O O O Si O O O Si O O Si O O Si Si Si O O Si O O O Si Si O Si O O O Si O O Si Si O O Si O Si O Si O O O O Si Si O O Si O O Si O O Si O O O O O O O Si O O O Si O O O Hf O O O O O Hf O O Hf O O Hf O O O Hf O O O Hf O O O Hf O Hf O O O O O O O O O O O Hf O O Hf Hf Hf O O Hf O O Hf Hf Hf Hf Hf Hf Hf O O O Hf Hf Hf O O O O O O Hf O O Gd O O Ti Gd O O O O O Ti Ti O Ti O O O Gd O O Gd", "tags": "0100100010110011011101001011001101001001100010000001001000010111011011111122122211121122122121122121112221121222221121222221212221111111211112121111111111111111111111", "positions_angstrom": [[7.891, 5.193, 6.293], [9.348, 1.735, 10.328], [6.822, 0.282, 8.022], [1.609, 0.13, 7.973], [1.86, 1.533, 10.268], [0.536, 1.276, 5.851], [8.693, 3.921, 6.957], [8.406, 7.182, 7.994], [3.359, 9.0, 11.997], [0.491, 7.145, 7.886], [8.968, 4.623, 10.075], [7.811, 1.763, 9.828], [2.058, 3.404, 5.343], [9.74, 7.282, 8.932], [9.777, 6.035, 10.034], [7.054, 8.946, 9.903], [4.563, 2.6, 8.231], [2.514, 7.724, 11.254], [3.44, 4.958, 11.412], [7.497, 4.882, 10.71], [5.439, 8.671, 7.726], [10.176, 9.26, 11.376], [3.94, 5.146, 5.204], [1.858, 6.798, 5.613], [3.195, 5.099, 9.803], [4.308, 0.776, 5.902], [6.193, 5.802, 10.868], [0.533, 9.739, 12.788], [6.03, 9.64, 8.876], [7.02, 7.79, 5.82], [5.997, 9.672, 12.183], [3.929, 0.994, 11.894], [7.302, 1.797, 8.288], [9.716, 8.694, 9.771], [4.41, 7.724, 5.458], [0.564, 7.515, 6.29], [7.184, 8.622, 11.475], [9.622, 7.086, 5.662], [4.414, 2.258, 5.154], [3.18, 2.141, 10.988], [9.697, 0.462, 11.227], [1.221, 1.483, 8.775], [6.127, 2.892, 8.329], [3.434, 6.524, 5.94], [6.327, 3.58, 16.267], [3.928, 3.719, 7.277], [5.436, 10.142, 5.545], [4.317, 1.161, 7.494], [8.194, 6.815, 6.413], [3.628, 3.622, 5.688], [8.135, 2.38, 7.004], [0.994, 8.108, 11.161], [0.884, 2.815, 6.272], [3.536, 6.479, 7.55], [10.133, 1.513, 8.935], [1.424, 10.497, 6.351], [8.848, 4.271, 8.517], [2.868, 0.084, 5.615], [5.616, 8.594, 6.109], [9.618, 3.304, 10.84], [0.703, 9.109, 6.032], [6.589, 7.137, 11.713], [2.888, 3.488, 11.861], [4.806, 10.115, 9.861], [10.112, 3.799, 6.183], [4.115, 2.549, 9.758], [3.922, 6.366, 9.078], [1.507, 2.741, 7.788], [5.517, 6.217, 9.429], [8.653, 8.797, 12.111], [4.533, 10.045, 11.446], [3.324, 7.665, 9.849], [2.706, 8.528, 17.099], [4.646, 6.163, 18.132], [10.068, 0.655, 22.317], [8.32, 10.039, 22.03], [7.048, 6.54, 17.285], [6.568, 9.717, 23.842], [8.319, 7.315, 21.838], [8.316, 2.066, 21.83], [10.175, 5.158, 18.444], [6.45, 0.845, 16.75], [3.218, 6.033, 16.108], [4.817, 8.569, 23.419], [10.248, 6.256, 20.08], [0.858, 4.961, 15.557], [1.317, 8.571, 23.422], [1.316, 4.792, 22.032], [8.654, 1.499, 18.072], [4.817, 10.04, 22.027], [8.317, 3.316, 23.416], [6.377, 0.74, 19.95], [8.318, 4.79, 22.03], [6.593, 3.32, 19.849], [8.264, 8.018, 16.825], [3.068, 2.024, 23.786], [3.072, 7.275, 23.795], [9.894, 6.742, 17.007], [6.567, 5.904, 22.321], [2.989, 0.926, 20.194], [2.857, 10.04, 18.426], [10.02, 0.943, 20.16], [4.815, 4.792, 22.031], [6.564, 7.276, 23.79], [6.566, 2.024, 23.784], [3.143, 6.175, 20.241], [1.476, 8.052, 14.598], [4.814, 7.316, 21.835], [3.145, 8.708, 19.907], [4.815, 2.066, 21.83], [10.064, 2.023, 23.789], [1.317, 10.041, 22.029], [3.067, 0.655, 22.315], [1.314, 7.318, 21.84], [4.167, 9.141, 14.668], [8.463, 2.564, 19.766], [8.319, 8.568, 23.421], [3.147, 4.727, 17.836], [3.066, 9.717, 23.842], [1.314, 2.068, 21.832], [4.816, 3.316, 23.416], [10.069, 9.715, 23.846], [10.065, 7.273, 23.798], [1.481, 7.403, 19.819], [10.067, 5.906, 22.324], [1.296, 2.271, 19.687], [1.316, 3.319, 23.418], [6.569, 0.653, 22.314], [3.066, 5.907, 22.323], [9.955, 10.386, 18.258], [1.585, 6.125, 18.204], [1.016, 3.641, 17.828], [4.357, 1.026, 18.044], [6.475, 4.936, 18.385], [4.761, 7.358, 19.765], [4.68, 2.28, 19.715], [6.566, 4.465, 23.844], [6.372, 6.102, 20.094], [5.235, 8.922, 18.324], [10.184, 3.574, 19.951], [8.411, 4.199, 18.158], [10.066, 4.464, 23.846], [1.44, 6.939, 16.177], [3.065, 4.465, 23.846], [9.724, 9.6, 16.391], [6.133, 10.407, 14.521], [6.833, 8.607, 15.594], [0.722, 9.02, 18.972], [2.427, 9.466, 13.978], [10.116, 0.227, 14.449], [8.008, 9.323, 18.378], [2.92, 3.455, 19.627], [5.041, 5.014, 11.708], [4.855, 3.654, 18.189], [1.853, 0.366, 14.802], [1.229, 3.304, 15.968], [4.929, 2.348, 16.396], [8.045, 0.966, 14.465], [6.404, 10.384, 18.323], [10.306, 2.294, 15.481], [3.12, 3.238, 16.347], [2.752, 6.3, 12.053], [8.111, 2.366, 16.105], [4.853, 1.652, 14.835], [1.292, 0.908, 18.102], [4.747, 7.688, 16.315]]}, "structure_after_r2SCAN": {"cell_angstrom": [10.5, 10.5, 29.0], "elements": "O Si O O O O Si O O O Si O O Si O O Si Si Si O O Si O O O Si Si O Si O O O Si O O Si Si O O Si O Si O Si O O O O Si Si O O Si O O Si O O Si O O O O O O O Si O O O Si O O O Hf O O O O O Hf O O Hf O O Hf O O O Hf O O O Hf O O O Hf O Hf O O O O O O O O O O O Hf O O Hf Hf Hf O O Hf O O Hf Hf Hf Hf Hf Hf Hf O O O Hf Hf Hf O O O O O O Hf O O Gd O O Ti Gd O O O O O Ti Ti O Ti O O O Gd O O Gd", "tags": "0100100010110011011101001011001101001001100010000001001000010111011011111122122211121122122121122121112221121222221121222221212221111111211112121111111111111111111111", "positions_angstrom": [[7.891, 5.193, 6.293], [9.354, 1.734, 10.329], [6.822, 0.282, 8.022], [1.609, 0.13, 7.973], [1.843, 1.559, 10.267], [0.536, 1.276, 5.851], [8.693, 3.921, 6.957], [8.406, 7.182, 7.994], [3.426, 8.985, 11.88], [0.491, 7.145, 7.886], [8.926, 4.635, 10.073], [7.815, 1.728, 9.833], [2.058, 3.404, 5.343], [9.74, 7.282, 8.932], [9.778, 6.023, 10.031], [7.004, 8.932, 9.938], [4.563, 2.6, 8.231], [2.435, 7.809, 11.305], [3.361, 4.995, 11.428], [7.424, 4.928, 10.643], [5.439, 8.671, 7.726], [10.017, 9.281, 11.506], [3.94, 5.146, 5.204], [1.858, 6.798, 5.613], [3.118, 5.106, 9.818], [4.308, 0.776, 5.902], [6.113, 5.83, 10.887], [0.035, 9.686, 13.189], [6.03, 9.64, 8.876], [7.02, 7.79, 5.82], [5.825, 9.629, 12.173], [3.91, 1.035, 11.862], [7.302, 1.797, 8.288], [9.673, 8.628, 9.88], [4.41, 7.724, 5.458], [0.564, 7.515, 6.29], [7.005, 8.646, 11.524], [9.622, 7.086, 5.662], [4.414, 2.258, 5.154], [3.155, 2.184, 10.986], [9.762, 0.45, 11.216], [1.221, 1.483, 8.775], [6.127, 2.892, 8.329], [3.434, 6.524, 5.94], [4.63, 2.767, 16.363], [3.928, 3.719, 7.277], [5.436, 10.142, 5.545], [4.317, 1.161, 7.494], [8.194, 6.815, 6.413], [3.628, 3.622, 5.688], [8.135, 2.38, 7.004], [0.946, 8.319, 11.429], [0.884, 2.815, 6.272], [3.536, 6.479, 7.55], [10.131, 1.531, 8.933], [1.424, 10.497, 6.351], [8.848, 4.271, 8.517], [2.868, 0.084, 5.615], [5.616, 8.594, 6.109], [9.554, 3.308, 10.852], [0.703, 9.109, 6.032], [6.551, 7.119, 11.779], [2.839, 3.516, 11.87], [4.78, 10.175, 9.782], [10.112, 3.799, 6.183], [4.094, 2.587, 9.754], [3.774, 6.412, 9.104], [1.507, 2.741, 7.788], [5.366, 6.351, 9.522], [8.446, 8.918, 12.211], [4.464, 10.097, 11.351], [3.003, 7.655, 9.794], [1.08, 7.718, 17.209], [2.934, 5.394, 18.301], [8.332, -0.027, 22.415], [6.585, 9.357, 22.128], [5.327, 5.807, 17.421], [4.833, 9.035, 23.94], [6.584, 6.633, 21.936], [6.58, 1.383, 21.928], [8.486, 4.448, 18.583], [4.764, 0.05, 16.841], [1.547, 5.27, 16.215], [3.082, 7.887, 23.517], [8.55, 5.586, 20.185], [-0.808, 4.21, 15.698], [-0.419, 7.889, 23.521], [-0.419, 4.11, 22.13], [6.897, 0.789, 18.239], [3.082, 9.358, 22.125], [6.581, 2.634, 23.514], [4.63, 0.027, 20.08], [6.583, 4.108, 22.128], [4.868, 2.615, 19.982], [6.614, 7.267, 17.021], [1.333, 1.342, 23.884], [1.337, 6.593, 23.893], [8.22, 5.998, 17.124], [4.832, 5.222, 22.419], [1.245, 0.235, 20.288], [1.015, 9.361, 18.392], [8.276, 0.264, 20.309], [3.08, 4.11, 22.129], [4.829, 6.594, 23.888], [4.831, 1.342, 23.882], [1.408, 5.507, 20.369], [-0.372, 7.522, 14.858], [3.078, 6.634, 21.933], [1.447, 8.024, 19.886], [3.08, 1.383, 21.928], [8.328, 1.341, 23.887], [-0.419, 9.358, 22.128], [1.332, -0.027, 22.413], [-0.421, 6.636, 21.938], [2.683, 8.355, 14.899], [6.748, 1.899, 19.901], [6.583, 7.886, 23.519], [1.453, 3.983, 17.968], [1.331, 9.035, 23.941], [-0.422, 1.386, 21.931], [3.08, 2.634, 23.514], [8.334, 9.033, 23.944], [8.329, 6.591, 23.896], [-0.21, 6.718, 19.917], [8.331, 5.224, 22.422], [-0.418, 1.592, 19.832], [-0.42, 2.636, 23.516], [4.834, -0.029, 22.413], [1.331, 5.224, 22.421], [8.193, 9.678, 18.476], [-0.104, 5.407, 18.312], [-0.678, 2.927, 17.985], [2.622, 0.267, 18.144], [4.751, 4.209, 18.57], [3.034, 6.664, 19.881], [2.943, 1.533, 19.814], [4.831, 3.782, 23.942], [4.644, 5.404, 20.225], [3.685, 8.112, 18.453], [8.477, 2.893, 20.082], [6.698, 3.514, 18.324], [8.331, 3.782, 23.944], [-0.213, 6.192, 16.298], [1.33, 3.782, 23.944], [8.001, 8.885, 16.635], [4.604, 9.633, 14.61], [5.307, 7.802, 15.671], [-0.959, 8.313, 19.017], [0.92, 8.929, 14.697], [8.653, -0.614, 14.732], [6.332, 8.578, 18.594], [1.219, 2.76, 19.734], [4.97, 5.033, 11.735], [3.162, 2.889, 18.291], [0.295, -0.46, 15.926], [-0.433, 2.547, 16.144], [3.23, 1.539, 16.507], [6.562, 0.124, 14.669], [4.736, 9.628, 18.47], [8.692, 1.5, 15.579], [1.441, 2.497, 16.479], [2.662, 6.343, 12.056], [6.475, 1.62, 16.23], [3.135, 0.777, 14.948], [-0.524, 0.249, 18.29], [3.215, 6.838, 16.464]]}, "run_times": ["melt and quench of 2 cells with the learned potential PET-MAD, 64 runs (166 atoms): 3,699 to 5,642 s each on 4 vCPUs (AMD EPYC).", "r²SCAN relaxation in VASP, 128 runs (166 atoms): 1,316 to 18,866 s each on 16 vCPUs (AMD EPYC, Intel Xeon).", "HSE06 single point in VASP, 4 runs (166 atoms): 1,279 to 2,992 s each on 16 vCPUs (AMD EPYC, Intel Xeon)."]}